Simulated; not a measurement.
{"formula": "CdZnS2", "space_group": "I-42d", "property": "Seebeck coefficient against doping and temperature", "of": {"carriers": "electrons"}, "method": {"name": "Boltzmann equation at a constant relaxation time, on HSE06's bands with spin–orbit coupling, as our own script fitted them to its levels and r²SCAN's", "program": "The DFT code and BoltzTraP2 26.3.1", "known_error": "In our only tests with gaps over 1 eV in r²SCAN, on three oxides and TiCoSb, whose gaps reach 2.2 eV, it fell short of all 14 measured coefficients, typically by a third."}, "notes": ["BoltzTraP2 interpolated the bands from 191 k-points that symmetry leaves distinct, and misses further points near the edges by about 1 meV.", "Each mass is that of one parabolic band with as many electrons and the same conductivity or Seebeck coefficient.", "The values without an axis are for grains of all orientations side by side.", "While one sign of carrier conducts, the coefficient depends on how the relaxation time changes with energy, and not on its length. The second set of values has scattering in proportion to the density of states, which in doped crystals missed measurements by more, nearly always falling short, and sometimes had the wrong sign.", "The highest power factor is sought among the dopings of 10¹⁷ to 10²¹ per cm³ that give the coefficient the carriers' own sign, and leave the Fermi level within 0.5 eV of the gap.", "Doping only moves the Fermi level in the static crystal's bands, which is crude at 10²¹ per cm³. Phonon drag and polarons are left out, and whether the crystal can be so doped or so heated isn't calculated.", "The remaining notes are on the crystal's structure and ground state.", "The gap in r²SCAN is typically 20 to 30% too narrow, by our tests."], "caution": "Some of these results are doubtful; see the notes after them.", "structure": {"cell": {"a": 5.661, "c": 11.116}, "sites": [["Cd", "4a", 0, 0, 0], ["Zn", "4b", 0, 0, 0.5], ["S", "8d", 0.2803, 0.25, 0.125]], "relaxed_in": "r²SCAN", "starting_structure": "a calculated one from the Alexandria database"}, "values": {"net_doping_per_cm3": [1e+18, 1e+19, 1e+20, 1e+21], "seebeck_coefficient_microvolt_per_K": {"300 K": [-280, -111, -29, null], "600 K": [-370, -184, -58, null], "900 K": [-425, -234, -85, null]}, "seebeck_coefficient_with_scattering_by_density_of_states_microvolt_per_K": {"300 K": [-230, -75, -12, null], "600 K": [-317, -136, -26, null], "900 K": [-369, -180, -41, null]}, "seebeck_coefficient_by_axis_microvolt_per_K": {"a": {"300 K": [-280, -111, -29, null], "600 K": [-370, -184, -58, null], "900 K": [-425, -234, -85, null]}, "c": {"300 K": [-280, -111, -29, null], "600 K": [-370, -183, -57, null], "900 K": [-424, -233, -84, null]}}, "conductivity_over_relaxation_time_1e18_per_ohm_m_s": {"300 K": [0.15, 1.4, 11, null], "600 K": [0.14, 1.3, 11, null], "900 K": [0.13, 1.3, 11, null]}, "conductivity_over_relaxation_time_by_axis_1e18_per_ohm_m_s": {"a": {"300 K": [0.15, 1.4, 11, null], "600 K": [0.14, 1.3, 11, null], "900 K": [0.13, 1.3, 11, null]}, "c": {"300 K": [0.14, 1.4, 11, null], "600 K": [0.14, 1.3, 11, null], "900 K": [0.13, 1.3, 11, null]}}, "fermi_level_above_the_conduction_band_bottom_eV": {"300 K": [-0.01, 0.08, 0.36, null], "600 K": [-0.09, 0.05, 0.35, null], "900 K": [-0.19, 0.01, 0.34, null]}, "conductivity_mass_in_electron_masses": {"300 K": [0.19, 0.2, 0.25, null], "600 K": [0.21, 0.21, 0.25, null], "900 K": [0.22, 0.22, 0.26, null]}, "seebeck_mass_in_electron_masses": {"300 K": [0.19, 0.19, 0.21, null], "600 K": [0.19, 0.19, 0.21, null], "900 K": [0.2, 0.2, 0.21, null]}, "highest_power_factor_over_relaxation_time_1e10_W_per_m_K2_s": {"300 K": 1.7, "600 K": 4.8, "900 K": 8.6}, "doping_at_that_power_factor_per_cm3": {"300 K": 7e+18, "600 K": 2e+19, "900 K": 4e+19}, "seebeck_coefficient_at_that_power_factor_microvolt_per_K": {"300 K": -132, "600 K": -136, "900 K": -137}, "gap_of_these_bands_eV": 2.58}, "ground_state": {"method": "r²SCAN", "program": "dft", "energy_above_hull_meV_per_atom": 8, "magnetic_order": "none"}, "notes_on_the_results": {"notes": ["The bands are r²SCAN's, corrected by a fit to HSE06's own levels at 42 k-points. Near the edges the fit misses a point that is left out of it by about 3 meV, on average.", "The bands have a gap of 2.58 eV, against a gap of 1.97 eV in r²SCAN with spin–orbit coupling.", "Within 0.3 eV of their bottom, the conduction bands have minima at Γ (one valley).", "A null Seebeck coefficient at one doping is where the Fermi level would lie over 0.5 eV beyond the gap, which wasn't calculated."]}, "run_times": {"this_property": ["r²SCAN+SOC single point with band energies, 3 runs (8 atoms, 75 k-points): from 12 s (bands at 30 k-points) to 24 s (bands at 94 k-points) on 16 vCPUs (AMD EPYC), summing to 59 s.", "r²SCAN+SOC single point with band energies, 2 runs (8 atoms, 75 k-points): 18 s (bands at 3 k-points) and 18 s (bands at 6 k-points) on 4 vCPUs (AMD EPYC).", "Gaussian-process model of a hybrid's correction to the bands, 3 runs: 1 to 2 s each on 4 vCPUs (AMD EPYC), summing to 4 s.", "HSE06+SOC single point with band energies, 2 runs (8 atoms, 3×3×3 k-mesh, light settings): 75 s (bands at 16 k-points) and 80 s (bands at 20 k-points) on 16 vCPUs (AMD EPYC).", "BoltzTraP2, band interpolation and Boltzmann transport (8 atoms, 12 bands, 191 irreducible k-points): 5 s on 4 vCPUs (AMD EPYC).", "BoltzTraP2, band interpolation and search for valleys (8 atoms, 12 bands, 191 irreducible k-points): 3 s on 4 vCPUs (AMD EPYC).", "Together these used 60 vCPU-minutes."]}}